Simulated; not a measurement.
{"formula": "Ni2HfSnO6", "space_group": "R3", "property": "Mössbauer parameters", "of": {"nucleus": "119Sn"}, "method": {"name": "r²SCAN", "program": "dft", "known_error": "In our tests its isomer shifts missed 27 measured ones by 0.12 mm/s on average, and its splittings were typically a quarter off, and too large for tin(II)."}, "notes": ["The parameters are for atoms at rest. Velocities are for the γ ray of 23.87 keV. They are calculated without the U, on the structure and in the magnetic order that r²SCAN+U gave. The splitting has the sign of eQVzz, for the excited level's tabulated quadrupole moment Q of −132 mb (Stone, IAEA, INDC(NDS)-0833, 2021).", "The hyperfine field rests on the calculated magnetic order, leaves out its orbital and dipolar parts, and isn't given as a value. At Sb in Pd₂MnSb it was 15% too large (Phys. Rev. C 13, OSTI 7362589).", "The isomer shift is against CaSnO₃ or SnO₂, from the density at the nucleus by a straight line that is fitted to the measured shifts of 27 sites. How well it ranks similar crystals hasn't been tested.", "Spin–orbit coupling is left out, which can move the gradients at and beside Hf and Sn. In our tests it moved some heavy elements' by next to nothing, and Bi's in Bi₂Se₃ by over half.", "The gradients are those of the magnetic state, whose order, uneven filling of the orbitals or slight distortion can give a site a gradient or an asymmetry that the structure's symmetry forbids.", "The remaining notes are on the crystal's structure and ground state.", "In our tests on oxides of divalent Mn or Ni, the gap in r²SCAN with a U was mostly too narrow, by up to 1.8 eV.", "r²SCAN+U can choose the wrong magnetic order, or give one to a crystal that really has none."], "structure": {"cell": {"a": 5.216, "c": 14.177}, "sites": [["Ni", "3a", 0, 0, 0], ["Ni", "3a", 0, 0, 0.4973], ["Hf", "3a", 0, 0, 0.2036], ["Sn", "3a", 0, 0, 0.7012], ["O", "9b", 0.032, 0.6687, 0.2679], ["O", "9b", 0.0318, 0.3608, 0.7666]], "relaxed_in": "r²SCAN+U (U = 2.4 eV on Ni)", "starting_structure": "a calculated one from the Alexandria database"}, "values": {"sites": {"Sn": {"isomer_shift_mm_per_s": 0.19, "quadrupole_splitting_mm_per_s": -0.22, "Vzz_1e21_V_per_m2": 2.65, "asymmetry": 0, "Vzz_axis": "along c", "contact_hyperfine_field_T": null}}}, "ground_state": {"method": "r²SCAN+U", "program": "dft", "energy_above_hull_meV_per_atom": 44, "magnetic_order": "ferrimagnetic"}, "notes_on_the_results": {"notes": ["At Sn the calculation gives a contact hyperfine field of size 3.3 T.", "By Löwdin's projections, Sn's valence shell holds 0.84 s and 1.50 p electrons, of which the p orbital along the axis of Vzz holds 0.50 electrons, and the two across it 0.50 each on average. These counts move charge from anions to cations, so they compare only between sites with like neighbours, and to about 0.03 electron. In our tests an imbalance of under 0.2 electron followed the gradient poorly. In a few test crystals an s electron was worth about +3.6 mm/s of shift, and a p electron −0.4.", "The remaining notes are on the crystal's structure and ground state.", "Its opposed Ni moments are equal, as in an antiferromagnet, and it counts as ferrimagnetic only because no symmetry relates their sites."]}, "run_times": {"this_property": ["r²SCAN single point, 2 runs (10 atoms, spin-polarised): 12 s (98 k-points) and 31 s (7×7×7 k-mesh) on 4 vCPUs (AMD EPYC).", "r²SCAN single point with electric field gradients (10 atoms, 7×7×7 k-mesh, spin-polarised): 49 s on 4 vCPUs (AMD EPYC).", "r²SCAN single point (10 atoms, 7×7×7 k-mesh, spin-polarised): 64 s on 4 vCPUs (AMD EPYC).", "Together these used 10 vCPU-minutes."]}}